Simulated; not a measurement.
{"formula": "SiC", "space_group": "F-43m", "property": "point defect", "of": {"defect": "Nb on Si's site"}, "method": {"name": "r²SCAN supercell at one k-point, searched from several starting structures in PBEsol, relaxed in VASP, given its energies by single points in our DFT code, corrected for its size, and set against HSE06's band edges, with VASP's changes of energy in a larger supercell of 144 atoms", "program": "VASP 6.6.1 for the supercells' structures, with our DFT code for their energies, our DFT code for the band edges and the permittivity, and pydefect 0.10.1 for the correction", "known_error": "Twenty donors' levels were 0.15 eV from measured ones on average, but the seven deeper than 0.1 eV were 0.4 off and the worst 1.4; formation energies were 0.5 eV off for Schottky and Frenkel pairs, nearly all in halides, and a like calculation of neutral oxygen vacancies was 0.8 eV off; those tests had no larger supercell. All those tests but the oxygen vacancies' had VASP's energies for the supercells, and not our DFT code's. The cells weren't relaxed again in our DFT code, which would usually change the energies only slightly. A capture's relaxation and emission peak are more sensitive to that."}, "notes": ["Where Nb has a partly filled d or f shell, its levels are less sure, since r²SCAN misplaces such a shell.", "Only the nearest neighbours are listed, so longer bonds may be left out.", "The remaining notes are on the crystal's structure and ground state.", "The gap in r²SCAN is typically 20 to 30% too narrow, by our tests."], "structure": {"cell": {"a": 4.356}, "sites": [["Si", "4a", 0, 0, 0], ["C", "4c", 0.25, 0.25, 0.25]], "relaxed_in": "r²SCAN", "starting_structure": "a measured one from the Crystallography Open Database"}, "values": {"host_band_gap_eV": 2.23, "stable_charges": [1, 0], "further_charges_may_be_stable": true, "transition_levels": [{"charges": "+1/0", "above_valence_band_eV": 2.07, "below_conduction_band_eV": 0.16, "kind": "electron localised at the defect"}], "formation_energy_with_fermi_level_at_valence_band_top_eV": {"+1": 1.76, "0": 3.84, "-1": 7.01}, "formation_energy_with_fermi_level_in_mid_gap_eV": 2.88, "growth_for_these_energies": {"favours_the_defect": "most", "chemical_potentials_from_elements_at_0_K_eV": {"Nb": -1.28, "Si": -0.6}, "in_equilibrium_with": ["elemental C", "solid Nb₆C₅ from the Materials Project"]}, "unpaired_electrons": {"+1": 0, "0": 1}, "capture_of_a_carrier": {"charge_before": 0, "captures": "hole", "zero_phonon_line_eV": 2.07, "relaxation_energy_eV": 0.3, "mean_phonon_energy_meV": 86, "huang_rhys_factor": 3.5, "classical_barrier_to_nonradiative_capture_eV": 2.67, "emission_peak_if_radiative_eV": 1.78, "emission_width_at_300_K_eV": 0.39}}, "ground_state": {"method": "r²SCAN", "program": "our DFT code", "energy_above_hull_meV_per_atom": 0, "magnetic_order": "none"}, "notes_on_the_results": {"notes": ["Charges from +1 to −3 were calculated, in a supercell of 72 atoms whose images lie 9.7 Å apart. There, at one mean-value k-point, away from Γ, VASP relaxed 18 defect structures with PBEsol, and then, with r²SCAN, the best at each charge that the defect held. A relaxation stops, often at its first step in the second functional, once it is predicted to gain under 4 meV more in the first or 8 meV in the second, and that gain is counted. One that runs out of steps may have up to 50 meV left. The size correction (after Kumagai and Oba) uses a static permittivity of 9.8.", "Aligned by the mean electrostatic potential, HSE06's valence-band top lies 0.50 eV below r²SCAN's, and its conduction-band bottom 0.01 eV above r²SCAN's, whose gap is 1.72 eV with the supercell's settings. Unless it is said below, a deep level stays put while those edges move, so its depth changes by that edge's shift.", "The formation energies and levels are from single points in our DFT code with r²SCAN, at the same k-point, on the structures that VASP relaxed: the perfect cell's and the defect's at charges of +1, 0, −1, −2 and −3, and also as the trapped electron distorts it. The elements' energies are our DFT code's too, as the chemical potentials are. The structures, the spins, the orbitals that decide which states count, the changes in the larger supercell and the relaxation that follows a capture are VASP's. So are r²SCAN's own gap and band edges above.", "With r²SCAN, VASP also relaxed the states that are stable or nearly so in a larger supercell, of 144 atoms whose images lie 12.7 Å apart, and corrected them likewise. That changed their energies by −0.01 eV at +1, +0.06 eV at 0 and +0.06 eV at 0 with the electron trapped. The results include those changes, while the structures, the relaxation that follows a capture and any other state's energy are the first cell's. Counting from the valence-band top, the first cell alone gave (+1/0) at 2.00 eV.", "At the level (+1/0) the electron is localised on a single Nb (one with 4 C neighbours). Its energy is taken from the orbital that it fills, in the distorted cell with that orbital empty, since r²SCAN would spread it out, and moves with the conduction-band bottom from r²SCAN to HSE06. It isn't known whether the defect can turn negative, since no starting structure put a second electron into the first one's distortion.", "At a charge of +1, it has 4 C at 2.03 Å, where Si had 4 C at 1.89 Å. At a charge of 0 the defect has the localised electron. 79% of its orbital is on one Nb. The Nb's 4 bonds to C, of 2.03 Å, lengthen by between 0.02 and 0.06 Å.", "At a charge of 0 the defect can capture a hole from the valence-band top, which frees 2.07 eV. The atoms then move, by 0.9 amu^½ Å in mass-weighted distance, and give 0.30 eV to phonons, so the emission peaks at 1.78 eV. Of that relaxation, 0.11 eV is the correction for the cell's size, mostly for the ions' polarisation beyond it. The motion and its forces are only those within the cell. By the forces that set off that motion, the phonons' mean energy is 86 meV, and so the Huang–Rhys factor is 3.5. That makes the band 0.37 eV wide at half its height in the cold, and 0.39 eV at 300 K. The two states' parabolas cross 2.7 eV up, which is the classical barrier to capture without light. Any error in HSE06's gap passes into these energies. Stiff modes rule the phonons' mean energy, so the Huang–Rhys factor is a lower bound. This isn't the light of a transition within Nb's own d or f shells, which wasn't calculated. In our tests in GaN, this method's emission peaks were 0.15 to 0.9 eV too low.", "The functionals r²SCAN, HSE06 and DD-RSH-CAM agree that this defect can turn positive (a donor level), and that it is stable at a charge of +1 and 0. A level counts here however deep it is, and needn't dope the crystal. Further charges may be stable in each. The one level that can be compared is (+1/0): r²SCAN, HSE06 and DD-RSH-CAM put it 93%, 98% and 95% of the way up their gaps, and differ by 5% of the gap. In HSE06 it is taken as shallow, with a hydrogen-like model's depth. These results aren't independent: each hybrid starts from r²SCAN's structures and spins and tries no other charge, and r²SCAN takes HSE06's band edges. The programs differ too, since r²SCAN's energies are our DFT code's and a hybrid's are VASP's, which can account for part of any disagreement. In r²SCAN, the two programs put this defect's levels up to 0.06 eV apart, or 2.5% of the gap."]}, "run_times": {"this_property": ["Our DFT code, r²SCAN single point, 8 runs: from 3 s (2 atoms, 432 k-points) to 66 s (72 atoms, 1 k-point, spin-polarised, charged cell) on 4 vCPUs, summing to 4.1 min.", "Our DFT code, HSE06 single point with band energies (2 atoms, 432 k-points, bands at 1 k-point): 4 s on 16 vCPUs (AMD EPYC).", "Our DFT code, r²SCAN single point with band energies, 2 runs (2 atoms, 10×10×10 k-mesh): 3 s (bands at 4 k-points) and 5 s (bands at 46 k-points) on 4 vCPUs.", "Our DFT code, r²SCAN DFPT Γ-point phonons, permittivity and Born charges with their ground state (2 atoms, 432 k-points, further k-points of its own for the field's response): 5 s on 4 vCPUs (AMD EPYC).", "pydefect, finite-size charge corrections, 31 runs: 2 to 4 s each on 4 vCPUs (AMD EPYC), summing to 74 s.", "Its runs, timed or not, include those on the perfect crystal, and any on an element, but not those behind its hull of competing phases."]}}